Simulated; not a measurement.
{"formula": "SrMgB2O5", "space_group": "P2_1/c", "property": "point defect", "of": {"defect": "La on Sr's site"}, "method": {"name": "r²SCAN supercell at one k-point, searched from several starting structures in PBEsol, corrected for its size, and set against HSE06's band edges", "program": "VASP 6.6.1, with our DFT code for the band edges and the permittivity, and pydefect 0.10.1 for the correction"}, "notes": ["Charges from +1 to −1 were calculated, in a supercell of 144 atoms whose images lie 12.4 Å apart. There, at one mean-value k-point, away from Γ, VASP relaxed eleven defect structures with PBEsol, and then, with r²SCAN, the best at each charge that the defect held. A relaxation stops, often at its first step in the second functional, once it is predicted to gain under 4 meV more in the first or 8 meV in the second, and that gain is counted. One that runs out of steps may have up to 50 meV left. The size correction (after Kumagai and Oba) uses a static permittivity of 6.9 to 9.0 by axis.", "Where La has a partly filled d or f shell, its levels are less sure, since r²SCAN misplaces such a shell.", "This La has its usual valence at a charge of +1, so at −1 the last electrons may be trapped on the host's atoms beside it. Only the nearest neighbours are listed, so longer bonds may be left out. HSE06 often makes so wide a gap too narrow, by a few tenths of an eV or, in the widest, by over 2 eV, so levels may lie further from one edge or both than is given, and one just inside the true gap may be missed. The edges' error also passes into the formation energies of charged states, and of those with a shallow or localised carrier.", "The remaining notes are on the crystal's structure and ground state.", "The gap in r²SCAN is typically 20 to 30% too narrow, by our tests."], "values": {"host_band_gap_eV": 6.62, "stable_charges": [1, -1], "transition_levels": [{"charges": "+1/-1", "above_valence_band_eV": 5.38, "below_conduction_band_eV": 1.25}], "formation_energy_with_fermi_level_at_valence_band_top_eV": {"+1": -3.74, "0": 1.86, "-1": 7.02}, "formation_energy_with_fermi_level_in_mid_gap_eV": -0.43, "growth_for_these_energies": {"favours_the_defect": "most", "chemical_potentials_from_elements_at_0_K_eV": {"La": -3.46, "Sr": -2.67}, "in_equilibrium_with": ["solid Mg₂B₂O₅ from the Materials Project", "solid SrB₄O₇ from the Materials Project", "solid Sr₂Mg(BO₃)₂ from the Materials Project", "solid LaBO₃ from the Materials Project", "solid Sr₃LaB₂₄ (structure by analogy)"]}, "capture_of_a_carrier": {"charge_before": -1, "captures": "hole", "zero_phonon_line_eV": 5.16, "relaxation_energy_eV": 2.22, "mean_phonon_energy_meV": 93, "huang_rhys_factor": 23.9, "classical_barrier_to_nonradiative_capture_eV": 0.98, "emission_peak_if_radiative_eV": 2.95, "emission_width_at_300_K_eV": 1.1}}, "structure": {"cell": {"a": 6.466, "b": 5.333, "c": 12.036, "beta": 102.59}, "sites": [["Sr", "4e", 0.1852, 0.1097, 0.1905], ["Mg", "4e", 0.347, 0.5857, 0.3945], ["B", "4e", 0.183, 0.0904, 0.4325], ["B", "4e", 0.3558, 0.6334, 0.1172], ["O", "4e", 0.1281, 0.1817, 0.8845], ["O", "4e", 0.1514, 0.6226, 0.8699], ["O", "4e", 0.2849, 0.082, 0.5493], ["O", "4e", 0.3774, 0.6036, 0.2303], ["O", "4e", 0.3978, 0.6493, 0.5666]], "relaxed_in": "r²SCAN", "starting_structure": "a calculated one from the Materials Project"}, "ground_state": {"method": "r²SCAN", "program": "our DFT code", "energy_above_hull_meV_per_atom": 0, "magnetic_order": "none"}, "notes_on_the_results": {"notes": ["Aligned by the mean electrostatic potential, HSE06's valence-band top lies 0.85 eV below r²SCAN's, and its conduction-band bottom 0.26 eV above r²SCAN's, whose gap is 5.51 eV with the supercell's settings. Unless it is said below, a deep level stays put while those edges move, so its depth changes by that edge's shift.", "The level (+1/−1) takes more than one electron at once (negative U), and there the charge 0 lies 0.22 eV higher.", "At a charge of +1, it has 9 O at 2.48 to 2.85 Å and 2 B at 2.89 to 2.95 Å, where Sr had 9 O at 2.54 to 2.97 Å and 2 B at 2.92 to 2.98 Å. At a charge of −1, it has 9 O at 2.44 to 2.87 Å and 3 B at 2.54 to 2.97 Å, where Sr had 9 O at 2.54 to 2.97 Å and 2 B at 2.92 to 2.98 Å.", "At a charge of −1 the defect can capture a hole from the valence-band top, which frees 5.16 eV. The atoms then move, by 3.3 amu^½ Å in mass-weighted distance, and give 2.22 eV to phonons, so the emission peaks at 2.95 eV. Of that relaxation, 0.37 eV is the correction for the cell's size, mostly for the ions' polarisation beyond it. The motion and its forces are only those within the cell. By the forces that set off that motion, the phonons' mean energy is 93 meV, and so the Huang–Rhys factor is 24. That makes the band 1.07 eV wide at half its height in the cold, and 1.10 eV at 300 K. The two states' parabolas cross 0.98 eV up, which is the classical barrier to capture without light. Any error in HSE06's gap passes into these energies. This capture is at the level (0/−1), 5.16 eV above the valence-band top and 1.46 eV below the conduction-band bottom. That isn't among the levels above, since the state at a charge of 0 misses being stable by 0.22 eV where it comes nearest. In that state, with one unpaired electron and 55% of the atoms' spin on one La and one B, it has 9 O at 2.54 to 2.79 Å and 3 B at 2.75 to 2.93 Å, where Sr had 9 O at 2.54 to 2.97 Å and 2 B at 2.92 to 2.98 Å. Stiff modes rule the phonons' mean energy, so the Huang–Rhys factor is a lower bound. The hole is taken from its band's edge, though by this method it first traps itself in this crystal, by 1.12 eV, which would lower the zero-phonon line by as much. In our tests in GaN, this method's emission peaks were 0.15 to 0.9 eV too low.", "O₂ is taken as no richer than at 1000 K and 1 bar, and all else is at 0 K. With the Fermi level less than 3.74 eV above the valence-band top its energy is below zero, so it would form until it had pushed the Fermi level back."], "on_the_method": {"known_error": "Twenty donors' levels were 0.15 eV from measured ones on average, but the seven deeper than 0.1 eV were 0.4 off and the worst 1.4; formation energies were 0.5 eV off for Schottky and Frenkel pairs, nearly all in halides, and a like calculation of neutral oxygen vacancies was 0.8 eV off."}}, "run_times": {"this_property": ["Our DFT code, r²SCAN single point (36 atoms, 24 k-points): 11 s on 4 vCPUs (AMD EPYC).", "Our DFT code, HSE06 single point with band energies (36 atoms, 12 k-points, bands at 2 k-points): 89 s on 16 vCPUs (AMD EPYC).", "Our DFT code, r²SCAN single point with band energies (36 atoms, 60 k-points, bands at 4 k-points): 10 s on 16 vCPUs (AMD EPYC).", "Our DFT code, r²SCAN DFPT Γ-point phonons, permittivity and Born charges with their ground state (36 atoms, 24 k-points, further k-points of its own for the field's response): 1.8 min on 16 vCPUs (AMD EPYC).", "pydefect, finite-size charge corrections, 11 runs: 2 s each on 4 vCPUs, summing to 22 s.", "Its runs, timed or not, include those on the perfect crystal, and any on an element, but not those behind its hull of competing phases."]}}